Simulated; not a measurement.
{"formula": "KLuP2O7", "space_group": "P2_1/c", "property": "Bader charges", "method": {"name": "r²SCAN, with Bader's analysis of the density", "program": "our DFT code", "known_error": "In our tests on over 100 crystals, our DFT code's and VASP's mean charges of an element differed by 0.01 e in the median, and by about 0.3 e at most, in perchlorates, where our DFT code's match a calculation with all the electrons."}, "notes": ["Sites are numbered by element in the order of the structure's list, and are given only where an element's atoms differ by 0.05 e or more.", "A Bader charge is not an oxidation state: in a salt it's usually smaller, and in an alloy it also counts how the atoms share the space.", "Our own script averages the atoms' charges, and gives any maximum of the density on a bond between two like atoms of a non-metal or metalloid to those atoms.", "The remaining notes are on the crystal's structure and ground state.", "The gap in r²SCAN is typically 20 to 30% too narrow, by our tests."], "values": {"mean_charges_e": {"K": 0.91, "Lu": 2.33, "P": 3.88, "O": -1.57}, "charges_of_unlike_sites_e": {"O1": -1.57, "O2": -1.57, "O3": -1.56, "O4": -1.61, "O5": -1.57, "O6": -1.57, "O7": -1.56}, "mean_basin_volumes_Å3": {"K": 21.4, "Lu": 11.9, "P": 2.8, "O": 17.3}}, "structure": {"cell": {"a": 7.559, "b": 10.808, "c": 8.566, "beta": 107.11}, "sites": [["K", "4e", 0.1727, 0.179, 0.0682], ["Lu", "4e", 0.2329, 0.5961, 0.2538], ["P", "4e", 0.1298, 0.6022, 0.815], ["P", "4e", 0.4441, 0.6428, 0.6934], ["O", "4e", 0.0116, -0.0004, 0.2122], ["O", "4e", 0.0708, 0.7294, 0.7404], ["O", "4e", 0.1337, 0.5965, 0.9913], ["O", "4e", 0.3384, 0.5764, 0.8104], ["O", "4e", 0.3306, 0.6141, 0.52], ["O", "4e", 0.3653, 0.0841, 0.7601], ["O", "4e", 0.4584, 0.7205, 0.2371]], "relaxed_in": "r²SCAN", "starting_structure": "a calculated one from the Materials Project"}, "ground_state": {"method": "r²SCAN", "program": "our DFT code", "energy_above_hull_meV_per_atom": 0, "magnetic_order": "none"}, "notes_on_the_results": {"notes": ["The basins leave out 4% of the cell, where the density is under 0.001 electrons per bohr³."]}, "run_times": {"this_property": ["Our DFT code, r²SCAN single point with Bader charges (44 atoms, 60 k-points): 36 s on 16 vCPUs (AMD EPYC)."]}}